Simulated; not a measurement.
{"formula": "Sc3Ni7Cu2", "space_group": "R-3m", "property": "plasma frequency and Fermi velocity", "method": {"name": "r²SCAN", "program": "The DFT code and BoltzTraP2 26.3.1", "known_error": "In our tests on 28 metals, its plasma frequencies missed the measured ones by 13% in the median and were mostly too high, most of all in the magnets Fe and FeSn, at 1.7 and 2.6 times the measured."}, "notes": ["BoltzTraP2 interpolated the bands from 396 irreducible k-points. The sums over the Fermi surface are at 300 K, without spin–orbit coupling. The plasma frequency is Drude's, unscreened. All electrons are taken to have one mean free path λ, which isn't calculated. Correlations that make electrons heavier are left out."], "structure": {"cell": {"a": 4.814, "c": 23.486}, "sites": [["Sc", "3a", 0, 0, 0], ["Sc", "6c", 0, 0, 0.1397], ["Ni", "3b", 0, 0, 0.5], ["Ni", "18h", 0.1649, 0.8351, 0.2486], ["Cu", "6c", 0, 0, 0.3339]], "relaxed_in": "r²SCAN", "starting_structure": "a calculated one from the Alexandria database"}, "values": {"plasma_frequency_eV": 2.74, "rms_fermi_velocity_1e5_m_per_s": 2.36, "resistivity_times_mean_free_path_1e-16_ohm_m2": 16.7, "lowest_plasma_frequency_eV": 2.51, "highest_plasma_frequency_eV": 2.85, "resistivity_times_mean_free_path_along_best_axis_1e-16_ohm_m2": 16.2, "resistivity_times_mean_free_path_along_worst_axis_1e-16_ohm_m2": 17.7}, "ground_state": {"method": "r²SCAN", "program": "dft", "energy_above_hull_meV_per_atom": 9, "magnetic_order": "none"}, "notes_on_the_results": {"notes": ["The plasma frequency is 2.85 eV in the ab plane and 2.51 along c, with a root mean square of 2.74. On their own k-mesh, these sums have 0.67 states per eV and atom at the Fermi level.", "The resistivity times λ is 16.2 × 10⁻¹⁶ Ω m² in the ab plane and 17.7 along c, with a harmonic mean of 16.7."]}, "run_times": {"this_property": ["r²SCAN single point with band energies (12 atoms, 256 k-points, bands at 58 k-points): 21 s on 4 vCPUs (AMD EPYC).", "r²SCAN single point with band energies, 4 runs (12 atoms, 256 k-points): from 11 s (bands at 144 k-points) to 24 s (bands at 320 k-points) on 16 vCPUs (AMD EPYC), summing to 69 s.", "BoltzTraP2, band interpolation and Boltzmann transport, 3 runs (12 atoms): from 5 s (10 bands, 58 irreducible k-points) to 5 s (10 bands, 396 irreducible k-points) on 4 vCPUs (AMD EPYC), summing to 15 s.", "Together these used 21 vCPU-minutes."]}}